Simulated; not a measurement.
{"formula": "YbGeBr4", "space_group": "P2/m", "property": "Bader charges", "method": {"name": "r²SCAN+rVV10, with Bader's analysis of the density", "program": "our DFT code", "known_error": "In our tests on over 100 crystals, our DFT code's and VASP's mean charges of an element differed by 0.01 e in the median, and by about 0.3 e at most, in perchlorates, where our DFT code's match a calculation with all the electrons."}, "notes": ["Sites are numbered by element in the order of the structure's list, and are given only where an element's atoms differ by 0.05 e or more.", "A Bader charge is not an oxidation state: in a salt it's usually smaller, and in an alloy it also counts how the atoms share the space.", "Our own script averages the atoms' charges, and gives any maximum of the density on a bond between two like atoms of a non-metal or metalloid to those atoms.", "The values leave out spin–orbit coupling.", "The remaining notes are on the crystal's structure and ground state.", "r²SCAN binds trivalent Yb too weakly, by about 0.6 eV for each Yb atom beyond its usual error, and divalent YbCl₂ by 0.4, in our tests against measurement.", "r²SCAN puts ytterbium's filled 4f states too high, so the real gap may be much wider than r²SCAN's.", "With spin–orbit coupling a gap in r²SCAN+rVV10 is usually too narrow, so it needn't be nearer the real one than the gap without."], "structure": {"cell": {"a": 6.282, "b": 4.097, "c": 7.064, "beta": 89.94}, "sites": [["Yb", "1a", 0, 0, 0], ["Ge", "1f", 0, 0.5, 0.5], ["Br", "2m", 0.2515, 0, 0.3374], ["Br", "2n", 0.2558, 0.5, 0.8296]], "relaxed_in": "r²SCAN+rVV10", "starting_structure": "a calculated one from the Open Quantum Materials Database"}, "values": {"mean_charges_e": {"Yb": 1.56, "Ge": 0.97, "Br": -0.63}, "charges_of_unlike_sites_e": {"Br1": -0.59, "Br2": -0.67}, "mean_basin_volumes_Å3": {"Yb": 16.6, "Ge": 18.0, "Br": 36.7}}, "ground_state": {"method": "r²SCAN+rVV10", "program": "our DFT code", "energy_above_hull_meV_per_atom": 68, "magnetic_order": "none"}, "notes_on_the_results": {"notes": ["The remaining notes are on the crystal's structure and ground state.", "Spin–orbit coupling takes the ground state's density of states at the Fermi level from 0.00 to 1.55 per eV per atom."]}, "run_times": {"this_property": ["Our DFT code, r²SCAN+rVV10 single point with Bader charges (6 atoms, 216 k-points): 33 s on 4 vCPUs (Intel Xeon)."]}}